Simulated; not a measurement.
{"film": "amorphous Ga–Zn oxide (Ga:Zn = 1:2)", "defect": "one added H", "method": "Plane-wave PAW DFT in VASP 6.6.1, with the potentials In_d, Ga_d_GW, Zn, O and H, at 450 eV, in a periodic amorphous cell of about 72 metal atoms, made self-consistent at the one k-point (¼, ¼, ¼). Each run begins with a rough one in PBEsol, which in a charged cell gives a BRMIX warning, as it starts from neutral atoms. Every run is a single point at a structure that r²SCAN relaxed in our DFT code, in a cell that a learned potential had quenched. A defect's structure is a minimum from a search about one site. It needn't be the lowest there, nor its charge the stable one. The cell has one defect for about 100 O, and a uniform background cancels any charge. Its O are matched to the perfect film's by the least movement, which also names any vacant site, and a distance from the defect is from the nearest of that site and its H. r²SCAN and LAK are meta-GGAs, and HSE06 is a screened hybrid. A quadrupole coupling, as NMR sees it, is C_Q = eQV_zz/h, where V_zz is the largest principal value in size of the electric field gradient at the nucleus, with the atoms at rest and no spin. η is that tensor's asymmetry, from 0 to 1, and near 1 the sign of C_Q means little. Q is 2.85783 for ²H, −25.58 for ¹⁷O, 772 for ¹¹⁵In, 107 for ⁷¹Ga and 122 for ⁶⁷Zn, in mb (Pyykkö, Mol. Phys. 116, 1328, 2018), the last good to 8%. The cores are frozen, so their polarisation is left out. The atoms described are any H, any hydroxyl's O, the nearest metal to any H on metal and, where electrons are trapped, the nearby metal or pair of metals whose spheres gain most s electrons in r²SCAN. Beside an H, those must also match the metals that hold the electrons in our DFT code. If that leaves no O or no metal, the most changed one is added, which is that within 4 Å whose 1s level the defect moves most, up or down. In, Ga and Zn count as bonded to O within 2.65, 2.35 and 2.5 Å, and to H within 2.45, 2.2 and 2.25, and H to O within 1.3.", "film's_making": "The film is modelled by 7 cubic, periodic and stoichiometric cells of 156 atoms, with no surface and no hydrogen of their own. A learned potential cooled each from a melt, at 30 K/ps from 1,900 to 700 K, at no pressure. Most compositions were cooled more slowly, but those like this one then tend to crystallise. 1 more of this film's cells was dropped for beginning to crystallise. r²SCAN relaxed the cells to zero pressure, though a cube keeps a shear stress of about 1 GPa, and aged them: it put a vacancy (neutral, and +2) or a proton at each O, or a hydride beside each metal atom, relaxed, undid that and relaxed again, and kept any form that was over 0.04 eV lower with no O–O or metal–metal bond. A wider search can still find lower ones. A sputtered or ALD film isn't made so, and its structure may differ.", "known_errors": "Against PySCF's r²SCAN with all electrons in 11 small molecules, the gradients at In, Ga and Zn were on average 10 to 12% too small with the usual potentials, and 2 to 4% with semicore ones, which free the next s and p shells. With either they were about 4% too small at O, and 3% too large at H. In four cells of amorphous InGaZnO₄, semicore potentials raised In's by 10%, Ga's by 9% and Zn's by 4%. No value here is corrected for that. In five defects' cells with the usual potentials, a cutoff of 600 eV or four k-points moved an element's in r²SCAN by under 1% on average. No larger cell was tried, and no second code has repeated a film.", "lab_check": "Against seven measured couplings of Zn, Ga and O in crystalline oxides and hydroxides, r²SCAN's median miss was 20%, which misses our bar of 15%, LAK's 20% and HSE06's 18%. r²SCAN's were 20 to 26% too small at three Ga, 43% at the one Zn, and up to 17% too large at three O. With semicore potentials, which we tried afterwards, its median miss was 18%. We found none at In or H, or in a film.", "series": "Quadrupole couplings: added H atoms in amorphous Ga–Zn oxide (Ga:Zn = 1:2)", "cell": {"name": "cell 4, site 75", "atoms_with_no_defect": "Ga24 Zn48 O84", "side_Å": 12.56, "film's_density_g/cm³": 5.14}, "charge": "−1", "hydrogen_is": "H on metal", "atoms_within_4_Å_of_the_defect_or_described_below,_by_their_numbers_in_this_cell,_xyz_in_Å": "H 156: 0.00 0.00 0.00; Zn 51: 1.60 -0.53 0.12; Ga 10: -0.94 0.97 -1.17; O 131: -1.18 -0.70 -2.04; O 75: 0.49 2.32 -0.81; O 90: -0.38 1.82 1.83; Ga 6: 1.18 2.21 0.97; O 118: 1.32 -2.16 1.25; Zn 38: -0.77 -2.19 1.62; O 123: -2.54 1.27 -0.26; O 143: 2.56 0.98 0.85; O 88: 2.16 -1.08 -1.65; Zn 45: 0.56 -1.41 -2.57; O 114: -2.46 -1.81 0.74; Zn 44: -2.53 -1.83 -1.20; Zn 60: 0.09 0.51 3.34; Ga 18: -2.07 2.41 1.18; O 92: -0.42 -3.32 -0.74; O 129: -0.44 -1.40 3.34; O 72: -1.47 1.82 -2.85; Ga 2: 1.21 -3.53 0.01", "about_this_form": ["A wider search in r²SCAN has since found a lower form at this site and charge.", "The perfect film here is a lower form of the cell, to which the search for this defect led.", "This form came from a search for H on metal, which usually isn't the lowest at this charge: in r²SCAN a hydroxyl beside a metal–metal bond is often lower.", "The film doesn't go back once this defect is undone, so its changes include a lasting rearrangement."], "nuclei": [{"nucleus": "²H of atom 156", "is": "an H on metal", "neighbours_(and_how_many_O_each_metal_has)": "Zn at 1.69 Å (3 O), Ga at 1.79 Å (4 O); nearest O at 2.46 and 2.51 Å", "C_Q_MHz": {"r²SCAN": 0.062, "LAK": 0.064, "HSE06": 0.065}, "η": {"r²SCAN": 0.19, "LAK": 0.17, "HSE06": 0.2}}, {"nucleus": "¹⁷O of atom 75", "is": "the most changed O within 4 Å", "neighbours_(and_how_many_O_each_metal_has)": "Ga at 1.85 Å (4 O), Ga at 1.92 Å (4 O), Ga at 2.00 Å (4 O)", "from_the_defect_Å": 2.51, "in_the_perfect_film": "Ga at 1.87 Å (4 O), Ga at 1.93 Å (4 O), Ga at 1.94 Å (4 O)", "moved_from_there_Å": 0.18, "in_the_perfect_film_in_r²SCAN": {"C_Q_MHz": 5.78, "η": 0.42}, "C_Q_MHz": {"r²SCAN": 5.57, "LAK": 5.17, "HSE06": 5.79}, "η": {"r²SCAN": 0.2, "LAK": 0.21, "HSE06": 0.19}}, {"nucleus": "⁶⁷Zn of atom 51", "is": "the nearest metal to an H on metal", "neighbours": "O at 1.93, 1.94 and 2.00 Å; H at 1.69 Å; nearest metal Ga at 2.90 Å", "from_the_defect_Å": 1.69, "in_the_perfect_film": "O at 1.87, 1.89 and 1.93 Å; nearest metal Ga at 2.98 Å", "moved_from_there_Å": 0.42, "in_the_perfect_film_in_r²SCAN": {"C_Q_MHz": 58.1, "η": 0.15}, "C_Q_MHz": {"r²SCAN": 12.4, "LAK": 12.2, "HSE06": 12.3}, "η": {"r²SCAN": 0.8, "LAK": 0.8, "HSE06": 0.84}}], "other_atoms_within_4_Å": {"columns": "the atom (and its neighbours), its distance from the defect in Å, C_Q in MHz in the perfect film in r²SCAN, the same here in r²SCAN, LAK and HSE06, and η here in r²SCAN", "rows": ["Ga 10 (4 O and 1 H, was 4 O) 1.79 -12.2 4.2 4.3 4.2 0.99", "O 131 (GaZn3, was GaZn2) 2.46 4.59 2.88 2.79 2.91 0.23", "O 90 (Ga2Zn) 2.61 5.28 5.82 5.48 5.96 0.60", "Ga 6 (4 O) 2.69 22.2 17.0 17.0 17.6 0.76", "O 118 (GaZn3) 2.83 -1.72 1.76 1.67 1.83 0.69", "Zn 38 (4 O) 2.83 -19.9 -19.5 -19.7 -20.1 0.69", "O 123 (Ga2Zn) 2.85 5.99 5.93 5.58 6.12 0.47", "O 143 (GaZn2) 2.87 5.39 4.22 3.94 4.36 0.54", "O 88 (GaZn2) 2.92 4.30 4.09 3.79 4.19 0.57", "Zn 45 (4 O) 2.98 27.7 25.5 26.0 26.1 0.77", "O 114 (GaZn2) 3.15 5.20 5.37 5.02 5.53 0.34", "Zn 44 (4 O) 3.35 19.6 17.2 17.6 17.6 0.62", "Zn 60 (4 O) 3.38 14.4 14.9 15.1 15.0 0.80", "Ga 18 (4 O) 3.39 -15.1 -13.0 -12.9 -13.6 0.53", "O 92 (GaZn2) 3.43 3.52 2.87 2.74 2.94 0.93", "O 129 (GaZn2) 3.65 5.01 5.10 4.82 5.25 0.81", "O 72 (GaZn3) 3.68 -2.73 -2.65 -2.58 -2.71 0.30", "Ga 2 (4 O) 3.74 -15.6 14.3 14.4 14.8 0.90"]}, "run_times": ["r²SCAN ground state, with core levels and field gradients, in VASP, 2 runs (156 to 157 atoms): 497 to 558 s each on 16 vCPUs (AMD EPYC).", "LAK ground state, with core levels and field gradients, in VASP (157 atoms): 784 s on 16 vCPUs (AMD EPYC).", "HSE06 ground state, with core levels and field gradients, in VASP (157 atoms): 3,868 s on 16 vCPUs (AMD EPYC)."]}